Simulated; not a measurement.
{"material": "amorphous Ge₉₃Zn₇ oxide", "family": "optical oxide films and glasses", "design": {"base": "Ge", "second": "Zn", "second_percent": 7, "third": null, "third_percent": 0, "fourth": null, "fourth_percent": 0}, "nominal_atomic_percent": {"Ge": 31.74, "O": 65.87, "Zn": 2.39}, "method": "One cell of this glass, which learned potentials quenched from the melt and DFT then relaxed. One cell's values scatter about the glass's. Springs kept the hot anions from pairing. So fast a quench leaves more disorder than a real glass has, and the composition may really crystallise or unmix. VASP then calculated the cells in r²SCAN+rVV10 at one k-point, without spin. A cell counts as relaxed if no force is over 0.15 eV/Å. A learned potential proposes how the ions follow a strain or a field, and directions in which it slides are pinned. That can leave one cell's modulus a fifth too high. The moduli are Voigt's averages, an upper bound. Neighbours are counted within 1.32 times the cation's usual distance to its three nearest anions, and their means are over the cations. The mean bond length averages each kind of bond's median. The formation energy is from the elements' crystals and molecules, whose runs had their own cutoff and k-meshes, with no correction. The electrons' responses are plain r²SCAN's. The spectrum is of independent electrons on a finer mesh, with the empty bands raised by HSE06's shift. Tauc's line is fitted where α is 30,000 to 200,000 per cm, and no gap is given where it ends well below the cells' lowest transitions. The index is at 633 nm, from ε∞ in a finite field, with that spectrum's dispersion.", "check_against_measurements": {"summary": "Against measurements on dense films and bulk glasses of oxides and oxynitrides, this method's mean error, and its root-mean-square error in a change, were: density 1% low and 5% (45 cases); Young's modulus 18% low and 21% (29 cases); index 1% high and 3% (34 cases); dielectric constant κ 3% low and 37% (76 cases); Tauc gap 13% low and 23% (31 cases, and 1 with no value). Over amorphous materials of all sorts, they were 1% high and 2% for 50 bond lengths, and 1% high and 13% for 53 coordination numbers. No formation energy or thermal conductivity was compared.", "properties": {"density": {"bar": "met", "least_change_taken_as_resolved": "12%"}, "Young's modulus": {"bar": "missed, with an error in a change of 21% (23% among films), against a bar of 11% and 64% for predicting no change", "least_change_taken_as_resolved": "26%"}, "refractive index": {"bar": "missed, with an error in a change of 4.1% among films, against a bar of 3.5% and 19% for predicting no change", "least_change_taken_as_resolved": "7%"}, "dielectric constant κ": {"bar": "missed, with an error in a change of 37% (45% among films), against a bar of 15% and 90% for predicting no change", "least_change_taken_as_resolved": "57%"}, "Tauc gap": {"bar": "missed, with an error in a change of 23%, against a bar of 9% and 39% for predicting no change", "least_change_taken_as_resolved": "26%"}, "mean bond length": {"bar": "missed, with an error in a change of 2.7% among films, against a bar of 2% and 22% for predicting no change", "least_change_taken_as_resolved": "4%"}, "mean coordination number": {"bar": "missed, with an error in a change of 13% (15% among films), against a bar of 10% and 69% for predicting no change", "least_change_taken_as_resolved": "17%"}}}, "atoms_in_the_cell": {"Ge": 31, "O": 65, "Zn": 3}, "density_g_per_cm3": 3.942, "youngs_modulus_gpa": 46.969, "mean_coordination": 4.029, "mean_bond_length_angstrom": 1.771, "formation_energy_ev_per_atom": -1.703, "bulk_modulus_gpa": 33.691, "shear_modulus_gpa": 18.526, "failures": [], "structure_from_the_learned_potential": {"cubic_cell_side_angstrom": 11.522, "positions_angstrom": {"Ge": [[10.656, 4.902, 4.116], [3.324, 9.092, 6.524], [1.261, 4.117, 7.464], [3.667, 2.346, 7.669], [5.088, 9.566, 11.113], [2.344, 9.646, 1.112], [0.75, 7.263, 0.149], [8.585, 11.306, 6.855], [11.02, 1.687, 6.96], [8.618, 1.716, 2.506], [2.177, 5.31, 4.618], [3.949, 0.595, 4.969], [4.563, 3.298, 0.207], [8.108, 9.03, 10.715], [6.229, 4.073, 7.18], [2.195, 0.931, 11.339], [1.789, 10.092, 4.012], [11.117, 0.518, 9.8], [8.228, 6.78, 3.493], [2.12, 4.785, 1.516], [8.024, 0.542, 9.823], [6.2, 2.707, 4.335], [11.222, 3.183, 1.629], [5.277, 5.718, 4.626], [6.638, 5.256, 9.888], [10.319, 9.286, 8.563], [1.363, 7.197, 8.499], [9.079, 6.548, 0.403], [11.108, 1.637, 4.083], [3.593, 10.999, 8.892], [6.274, 0.884, 0.682]], "O": [[4.968, 8.375, 6.535], [8.65, 8.436, 3.648], [8.419, 6.009, 1.922], [2.827, 7.513, 7.556], [5.353, 1.199, 4.08], [4.743, 3.666, 7.99], [2.618, 9.195, 2.76], [9.93, 10.185, 7.118], [10.782, 6.341, 11.488], [0.495, 5.87, 4.749], [4.367, 0.964, 8.454], [0.875, 5.538, 8.337], [2.192, 4.287, 3.202], [2.357, 4.436, 6.123], [3.738, 4.652, 0.901], [0.497, 1.97, 2.639], [8.8, 8.576, 9.154], [0.359, 1.105, 5.534], [9.327, 1.362, 6.674], [3.626, 6.343, 4.534], [1.699, 6.46, 1.386], [2.31, 11.416, 1.218], [2.388, 11.222, 10.111], [5.241, 11.013, 0.578], [5.198, 4.1, 3.972], [3.624, 8.86, 0.195], [5.364, 2.225, 1.346], [7.638, 2.873, 3.369], [2.166, 2.903, 8.352], [1.688, 7.318, 10.197], [9.036, 8.301, 0.458], [0.11, 10.388, 3.725], [7.535, 11.447, 8.272], [10.931, 4.759, 2.391], [6.774, 1.45, 10.606], [5.523, 6.463, 9.411], [0.292, 0.8, 8.23], [6.475, 8.525, 11.124], [9.565, 1.355, 9.773], [2.053, 8.982, 5.347], [4.406, 10.603, 5.716], [2.534, 0.171, 4.067], [3.527, 1.952, 5.979], [6.498, 6.731, 3.916], [5.854, 3.995, 10.819], [8.104, 5.833, 10.676], [9.202, 5.758, 4.565], [10.479, 3.235, 4.603], [9.638, 0.783, 3.595], [0.472, 1.287, 11.105], [11.495, 8.139, 8.02], [8.164, 10.739, 10.957], [1.04, 3.699, 0.612], [7.594, 0.539, 1.76], [2.646, 10.216, 7.687], [0.777, 8.944, 0.669], [5.721, 5.597, 6.361], [7.641, 10.712, 5.562], [11.216, 3.405, 7.205], [3.334, 2.215, 11.021], [10.894, 10.299, 9.891], [9.611, 2.551, 1.288], [4.899, 9.96, 9.412], [7.346, 4.447, 8.443], [6.716, 2.871, 6.025]], "Zn": [[6.153, 9.741, 5.928], [4.834, 6.905, 7.78], [10.126, 9.426, 3.743]]}}, "structure_relaxed_by_dft": {"cubic_cell_side_angstrom": 11.368, "positions_angstrom": {"Ge": [[10.493, 4.608, 4.128], [3.288, 8.948, 6.389], [1.265, 4.092, 7.368], [3.653, 2.321, 7.594], [5.021, 9.316, 11.075], [2.273, 9.585, 1.103], [0.771, 7.215, 0.181], [8.441, 11.181, 6.685], [10.816, 1.769, 6.761], [8.515, 1.7, 2.458], [2.173, 5.228, 4.586], [3.958, 0.632, 4.878], [4.557, 3.272, 0.196], [7.971, 8.81, 10.558], [6.186, 4.032, 7.112], [2.115, 1.007, 11.158], [1.698, 10.065, 3.998], [10.809, 0.581, 9.669], [8.234, 6.686, 3.541], [2.139, 4.746, 1.511], [7.693, 0.49, 9.612], [6.136, 2.748, 4.24], [11.132, 3.072, 1.622], [5.23, 5.769, 4.57], [6.619, 5.203, 9.793], [10.152, 9.161, 8.421], [1.356, 7.114, 8.397], [9.034, 6.467, 0.467], [11.141, 1.151, 3.918], [3.582, 10.821, 8.82], [6.089, 0.792, 0.734]], "O": [[4.932, 8.212, 6.367], [8.956, 8.222, 3.634], [8.302, 5.923, 1.946], [2.795, 7.372, 7.399], [5.371, 1.191, 3.979], [4.741, 3.61, 8.006], [2.477, 9.117, 2.766], [9.798, 10.098, 6.986], [10.708, 6.216, 11.345], [0.455, 5.617, 4.805], [4.372, 0.898, 8.284], [0.902, 5.438, 8.366], [2.246, 4.185, 3.181], [2.475, 4.455, 6.133], [3.744, 4.659, 0.842], [0.562, 1.753, 2.48], [8.626, 8.422, 8.958], [0.467, 1.068, 5.527], [9.12, 1.406, 6.475], [3.563, 6.356, 4.448], [1.715, 6.429, 1.437], [2.294, 11.349, 1.202], [2.315, 11.095, 9.969], [5.138, 10.71, 0.781], [5.185, 4.168, 3.851], [3.517, 8.66, 0.265], [5.216, 2.164, 1.4], [7.582, 2.905, 3.285], [2.104, 2.807, 8.232], [1.713, 7.332, 10.075], [9.016, 8.232, 0.448], [0.03, 10.586, 3.738], [7.274, 11.287, 8.0], [10.836, 4.644, 2.39], [6.399, 1.314, 10.428], [5.419, 6.335, 9.329], [0.14, 0.93, 8.128], [6.386, 8.238, 11.092], [9.216, 1.349, 9.639], [1.91, 8.932, 5.313], [4.393, 10.442, 5.56], [2.515, 0.268, 3.994], [3.612, 2.023, 5.871], [6.487, 6.835, 3.973], [5.975, 3.935, 10.818], [8.077, 5.856, 10.515], [9.02, 5.47, 4.575], [10.345, 2.876, 4.354], [9.425, 0.597, 3.527], [0.374, 1.328, 10.956], [11.334, 8.029, 7.868], [7.847, 10.527, 10.73], [1.105, 3.621, 0.602], [7.496, 0.503, 1.718], [2.653, 10.036, 7.605], [0.696, 8.904, 0.668], [5.638, 5.536, 6.3], [7.694, 10.438, 5.288], [11.045, 3.497, 6.938], [3.337, 2.213, 10.783], [10.652, 10.195, 9.762], [9.521, 2.453, 1.224], [4.89, 9.8, 9.385], [7.342, 4.413, 8.34], [6.638, 2.833, 5.939]], "Zn": [[6.113, 9.515, 5.638], [4.742, 6.79, 7.697], [9.372, 9.987, 3.855]]}}, "run_times": ["melt and quench on the learned potential PET-MAD-S 1.6 (with VASP's single points, to correct its pressure), 6 runs (99 to 100 atoms): 5,684 to 7,539 s each on 4 vCPUs (AMD EPYC).", "r²SCAN+rVV10 relaxation in VASP, 6 runs (99 to 100 atoms): 1,471 to 3,508 s each on 16 vCPUs (AMD EPYC, Intel Xeon).", "r²SCAN response to a field in VASP, 4 runs (99 to 100 atoms): 1,955 to 4,357 s each on 16 vCPUs (AMD EPYC, Intel Xeon).", "r²SCAN response to a field in VASP (again, by damped steps, as the Born charges had missed their sum rule) (100 atoms): 9,575 s on 16 vCPUs (AMD EPYC).", "r²SCAN+rVV10 force constants in VASP, 4 runs (99 to 100 atoms): 1,395 to 2,209 s each on 16 vCPUs (AMD EPYC).", "r²SCAN+rVV10 elastic constants in VASP, 6 runs (99 to 100 atoms): 2,573 to 4,827 s each on 16 vCPUs (AMD EPYC, Intel Xeon).", "HSE06 levels in VASP, 4 runs (99 to 100 atoms): 332 to 660 s each on 16 vCPUs (AMD EPYC, Intel Xeon).", "r²SCAN optical spectrum in VASP, 4 runs (99 to 100 atoms): 1,130 to 1,898 s each on 16 vCPUs (AMD EPYC, Intel Xeon)."]}